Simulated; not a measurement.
{"film": "amorphous Na₂Si₂O₅", "guest": "Ca", "charge": "+2", "method": "Plane-wave PAW DFT in our DFT code, at Γ, in fixed periodic cells with one added atom of the guest. Many starts were proposed by a learned potential, and r²SCAN found every structure here, with a cutoff of 330 eV, coarse grids and a held total spin. Energies are single points at those structures, with a free spin and the program's search for lower electronic states, in r²SCAN, r²SCAN+rVV10 and PBEsol at 570 eV, and in HSE06 and DD-PBE0 at 510 eV. (The cutoffs are smooth, and the program's warnings quote their upper ends, 10% higher.) Another method may prefer another site, spin or path than r²SCAN's. DD-PBE0 is PBE0 with 1/ε∞ of exact exchange, here 0.44. A full shell with a wide gap was tested for a magnetic state only in r²SCAN. There is no spin–orbit coupling, and no thermal or zero-point term. A cell's highest filled and lowest empty Kohn–Sham levels are given where they lie at the guest, shifted for its images, which can put them outside the gap.", "cells": "The film is modelled by 6 periodic cells, with no surface, which were chosen from 8 for a low energy, a wide gap and few dangling bonds. First the learned potential PET-MAD-S 1.6 quenched them from the melt at a median rate of about 70 K/ps, with springs to keep hot anions from pairing. r²SCAN, in an earlier build of our DFT code, then aged each by keeping whichever of over 100 local disturbances lowered it, and r²SCAN+rVV10 relaxed it to zero stress. This record uses 2 of them.", "check_against_measurements": "This film and charge haven't been checked. In the method's main check, which it missed, singly charged ions' barriers in SiO₂ and As₂Se₃ were about a quarter too low. Six looser comparisons were from 56% too low to 31% too high, and four disputed or doubtful measurements were missed by factors of 2 to 9.", "known_errors": "Cells' barriers scatter by a median 21% of their mean. A missed chain leaves a barrier too high, and a missed site too low. Searched twice as hard from another seed, 11 barriers under 2.8 eV moved by a mean of 7% (37% at worst). Higher ones are usually too high: 11 moved by a mean of 12% (39% at worst), mostly downwards. The RPA, at r²SCAN's structures, differed from 113 full shells' barriers by a mean of 4%, and VASP's r²SCAN from 14 barriers by 1%. In cells four times as large, 9 barriers at charge +1 moved by a mean of 1.4%, and 3 other saddles weren't found again. Real films have rarer and deeper traps, and other defects, than a few small cells do.", "film_alone": {"atoms_in_a_cell": {"Na": 24, "O": 60, "Si": 24}, "density_g_per_cm3": 2.49, "r²SCAN_permittivity_at_Γ_as_a_median_of_three_cells": {"static": 5.92, "optical": 2.27}, "gap_at_Γ_eV": {"r²SCAN": 4.28, "r²SCAN+rVV10": 4.16, "PBEsol": 3.69, "HSE06": 5.36, "DD-PBE0": 8.0}}, "definitions": "A cell's barrier is the highest top on the lowest chain of hops found that takes the guest from its lowest site to a site at least 10 Å away, and counts from the lowest site. The search, in r²SCAN, pulled the guest from the low sites in many directions, ran elastic bands between some of them, converged the saddles that mattered, and relaxed to both sides of each. The other methods were run only at the first site and r²SCAN's one or two highest tops, so they can miss their own highest. It's that atom's own barrier, with no field and no other defect. The charge is the whole cell's, and the barrier has no correction for its images. The film's strain energy is that of its atoms as they stand, with the guest taken away, over the untouched film. Its lasting change compares the last site with the first, each emptied and relaxed. Two of the film's atoms count as bonded up to 0.33 Å over their covalent radii's sum, unless both are Si, Ge, B or P and they share two or more N, O or C neighbours. A bond is listed as broken or made only if their distance also changes by over 0.5 Å, and a metal's contacts with metals, Si or Ge aren't listed.", "this_charge's_mean_energy_over_the_stablest_at_mid-gap_eV": {"r²SCAN": 0.0, "HSE06": 0.0}, "mean_barrier_eV": {"r²SCAN": 2.34, "r²SCAN+rVV10": 2.34, "PBEsol": 2.26, "HSE06": 2.36, "DD-PBE0": 2.38}, "methods_spread_percent_of_r²SCAN's": 5, "methods_agree_on_the_cells'_order": true, "rates": {"about": "log₁₀ of the rate a second of such a move, from each method's mean barrier, with an assumed prefactor of 10¹³ a second, no field, and the film and the charge unchanged. An error of 0.2 eV is 1.5 powers of ten at 400 °C.", "100 °C": {"r²SCAN": -18.6, "r²SCAN+rVV10": -18.6, "PBEsol": -17.5, "HSE06": -18.9, "DD-PBE0": -19.1, "r²SCAN's_slowest_and_fastest_cells": [-22.9, -14.5]}, "400 °C": {"r²SCAN": -4.5, "r²SCAN+rVV10": -4.5, "PBEsol": -3.9, "HSE06": -4.7, "DD-PBE0": -4.8, "r²SCAN's_slowest_and_fastest_cells": [-6.9, -2.2]}}, "by_cell": {"cell 1": {"search": "4 paths that a learned potential proposed, 687 pulls (5 of them drawing together atoms of the film that had lost a bond) and 12 bands met 305 sites and 74 converged saddles, in 34,704 force calls, of which the last 7,507 gained little or nothing. It had gone on from a lower site that was found after it first ended.", "barrier_eV": {"r²SCAN": 2.03, "r²SCAN+rVV10": 2.04, "PBEsol": 1.94, "HSE06": 2.01, "DD-PBE0": 1.97}, "r²SCAN": {"lowest_site": {"film's_bonds_changed": {"broken": {"Na–O": 26, "Si–O": 1}, "made": {"Na–O": 26, "Si–O": 1}}, "neighbours_Å": "O 2.31, O 2.34, O 2.36, O 2.47, O 2.59, O 2.64", "guest's_Bader_charge_e": 1.65, "cell's_moment_μB": 0, "film's_strain_energy_eV": 4.06, "atoms_within_3.6_Å_of_the_guest_xyz": "O 0.61 1.21 1.87; O -0.97 0.82 -1.97; O 1.49 -1.59 0.90; O -2.39 -0.54 0.26; O 1.85 1.45 -1.09; O 1.34 -1.02 -2.04; Si 1.81 0.47 -2.35; Na -0.96 -1.43 -2.57; Na 1.80 2.89 0.77; Na -2.63 1.36 1.84; Si 1.30 -3.14 0.87; Na 2.84 -0.09 2.08"}, "highest_top": {"distance_from_the_lowest_site_Å": 4.0, "film's_bonds_changed_since_then": {"broken": {"Na–O": 12}, "made": {"Na–O": 11}}, "neighbours_Å": "O 2.19, O 2.24, O 2.26, O 2.32, Na 2.97, O 3.01", "guest's_Bader_charge_e": 1.61, "cell's_moment_μB": 0, "film's_strain_energy_eV": 4.12, "atoms_within_3.6_Å_of_the_guest_xyz": "O 0.54 1.97 -0.79; O -1.29 -0.76 1.67; O 0.80 -2.04 -0.53; O -0.66 -0.72 -2.10; Na -1.23 1.76 2.06; Si 0.02 -2.30 -1.92; O -2.43 1.78 -0.03; O 0.91 1.24 2.60; Na -0.83 -2.91 0.86; Na 0.72 -0.92 2.96; Na 0.98 1.18 -2.85; Si 1.40 3.05 -0.02; Na -3.40 -0.45 0.41; Si -1.72 -0.04 -3.15"}, "hops": [{"top_eV": 2.03, "neighbours_at_the_top_Å": "O 2.19, O 2.24, O 2.26, O 2.32, Na 2.97, O 3.01", "next_site_eV": 0.54, "neighbours_there_Å": "O 2.26, O 2.29, O 2.33, O 2.40, O 2.70, Na 2.95", "guest_moves_Å": 3.7, "film's_largest_move_Å": 3.2, "lesser_sites_passed": 1}, {"top_eV": 1.94, "top_is": "the highest point of a pull or a band, as no saddle converged", "neighbours_at_the_top_Å": "O 2.14, O 2.40, O 2.43, O 2.45, O 2.52, O 2.59, O 2.73, Na 2.98", "next_site_eV": 0.46, "neighbours_there_Å": "O 2.20, O 2.20, O 2.38, O 2.43, O 2.59, O 2.96", "guest_moves_Å": 3.2, "film's_largest_move_Å": 3.7, "lesser_sites_passed": 2}, {"top_eV": 1.9, "top_is": "the highest point of a pull or a band, as no saddle converged", "neighbours_at_the_top_Å": "O 2.21, O 2.37, O 2.38, O 2.61, O 2.71", "next_site_eV": 0.13, "neighbours_there_Å": "O 2.19, O 2.23, O 2.33, O 2.38, O 2.53, O 2.74", "guest_moves_Å": 0.6, "film's_largest_move_Å": 2.8}, {"top_eV": 1.37, "neighbours_at_the_top_Å": "O 2.27, O 2.38, O 2.41, O 2.65, O 2.67, O 2.71, Na 3.08", "next_site_eV": 0.84, "neighbours_there_Å": "O 2.23, O 2.25, O 2.38, O 2.50, O 2.51", "guest_moves_Å": 3.8, "film's_largest_move_Å": 2.9, "lesser_sites_passed": 1}], "film's_bonds_changed_at_the_end": {"broken": {"Na–O": 14}, "made": {"Na–O": 12}}, "lasting_change_in_the_film_eV": 0.44}}, "cell 2": {"search": "10 paths that a learned potential proposed, 629 pulls (10 of them drawing together atoms of the film that had lost a bond) and 13 bands met 377 sites and 112 converged saddles, in 40,261 force calls, of which the last 3,913 gained little or nothing. It had gone on from a lower site that was found after it first ended.", "barrier_eV": {"r²SCAN": 2.66, "r²SCAN+rVV10": 2.65, "PBEsol": 2.59, "HSE06": 2.72, "DD-PBE0": 2.78}, "r²SCAN": {"lowest_site": {"film's_bonds_changed": {"broken": {"Na–O": 32, "Si–O": 1}, "made": {"Na–O": 33, "Si–O": 1}}, "neighbours_Å": "O 2.22, O 2.25, O 2.26, O 2.34, O 2.35", "guest's_Bader_charge_e": 1.62, "cell's_moment_μB": 0, "film's_strain_energy_eV": 3.96, "atoms_within_3.6_Å_of_the_guest_xyz": "O -2.05 0.75 -0.41; O 1.61 -0.96 1.25; O 0.86 1.97 0.71; O 0.60 0.24 -2.25; O -0.20 -2.00 -1.22; Si 0.22 -1.29 -2.58; Na -0.73 2.02 -2.34; Na 2.27 -2.43 -0.55; Na 3.27 0.56 0.72; Si 1.44 -1.53 2.70; Na -2.54 0.85 2.19; Si 1.77 2.98 -0.09"}, "highest_top": {"distance_from_the_lowest_site_Å": 11.2, "film's_bonds_changed_since_then": {"broken": {"Na–O": 13}, "made": {"Na–O": 12}}, "neighbours_Å": "O 2.10, O 2.34, O 2.38, O 2.57, O 2.88", "guest's_Bader_charge_e": 1.66, "cell's_moment_μB": 0, "film's_strain_energy_eV": 3.89, "atoms_within_3.6_Å_of_the_guest_xyz": "O -1.01 1.66 -0.80; O 0.68 -1.59 1.58; O 1.17 1.51 1.43; O 1.06 0.90 -2.16; O 0.97 -2.60 -0.79; Si -0.05 2.22 -1.94; Si 0.73 -3.00 0.76; Na 2.39 2.26 -0.31; O -2.90 -1.52 -0.45; Na -0.04 3.35 0.85; Si 1.65 -1.22 2.89"}, "hops": [{"top_eV": 1.83, "neighbours_at_the_top_Å": "O 2.15, O 2.25, O 2.40, O 2.65, O 2.96, Na 3.12, Na 3.32", "next_site_eV": 1.45, "neighbours_there_Å": "O 2.16, O 2.24, O 2.41, O 2.44, O 2.60, Na 3.00", "guest_moves_Å": 4.9, "film's_largest_move_Å": 3.4, "lesser_sites_passed": 3}, {"top_eV": 1.73, "neighbours_at_the_top_Å": "O 2.11, O 2.26, O 2.41, O 2.81, Na 3.26", "next_site_eV": 0.82, "neighbours_there_Å": "O 2.17, O 2.38, O 2.40, O 2.74, O 2.75", "guest_moves_Å": 2.1, "film's_largest_move_Å": 1.6, "lesser_sites_passed": 1}, {"top_eV": 2.63, "neighbours_at_the_top_Å": "O 2.26, O 2.29, O 2.32, O 2.46, O 2.47", "next_site_eV": 1.55, "neighbours_there_Å": "O 2.16, O 2.36, O 2.45, O 2.45, O 2.62, O 3.00", "guest_moves_Å": 4.1, "film's_largest_move_Å": 3.1}, {"top_eV": 1.75, "neighbours_at_the_top_Å": "O 2.14, O 2.46, O 2.49, O 2.53, O 2.57", "next_site_eV": 1.08, "neighbours_there_Å": "O 2.24, O 2.25, O 2.32, O 2.63, O 2.77, O 2.83", "guest_moves_Å": 2.6, "film's_largest_move_Å": 2.0, "lesser_sites_passed": 3}, {"top_eV": 2.66, "neighbours_at_the_top_Å": "O 2.10, O 2.34, O 2.38, O 2.57, O 2.88", "next_site_eV": 0.8, "neighbours_there_Å": "O 2.20, O 2.27, O 2.31, O 2.38, Na 3.84", "guest_moves_Å": 3.7, "film's_largest_move_Å": 2.6}], "film's_bonds_changed_at_the_end": {"broken": {"Na–O": 10}, "made": {"Na–O": 9}}, "lasting_change_in_the_film_eV": -0.49}}}, "run_times": ["further relaxations at one charge, in r²SCAN at the searches' cutoff, in our DFT code, 2 runs (109 atoms): 52 to 57 s each on one H100.", "a stretch of the search for hops, in r²SCAN at the searches' cutoff, in our DFT code, 8 runs (109 atoms): 287 to 1,872 s each on one H100.", "relaxations of the film with the guest taken out, in r²SCAN at the searches' cutoff, in our DFT code, 4 runs (108 atoms): 265 to 822 s each on 4 vCPUs (AMD EPYC 9755).", "single points in r²SCAN, with the search for lower states, in our DFT code, 10 runs (108 to 109 atoms): 103 to 381 s each on 8 vCPUs (AMD EPYC 9755).", "searches for saddles and their ends with a learned potential, and not DFT, 6 runs (109 atoms): 359 to 963 s each on one shared H100.", "saddles from proposed paths, in r²SCAN at the searches' cutoff, in our DFT code, 3 runs (109 atoms): 82 to 103 s each on one H100.", "single points in r²SCAN, then r²SCAN+rVV10, then PBEsol, with the search for lower states, in our DFT code, 6 runs (109 atoms): 76 to 123 s each on 8 vCPUs (AMD EPYC 9755).", "single points in HSE06, then DD-PBE0, with the search for lower states, in our DFT code, 6 runs (109 atoms): 21 to 28 s each on one H100."]}